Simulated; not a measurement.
{"film": "amorphous In–Hf–Zn oxide (In:Hf:Zn = 3:1:2)", "defect": "one added H", "series": "Added H atoms in amorphous In–Hf–Zn oxide (In:Hf:Zn = 3:1:2), from site to site", "method": "Plane-wave PAW DFT in our DFT code, at the one k-point (¼, ¼, ¼) and at the film's own fixed lattice. r²SCAN found the structures, with the middle of a smooth cutoff at 330 eV in the searches and then at 540 eV. HSE06, DD-PBE0 and HISS are single points at those structures, at 510 eV. DD-PBE0 has 1/ε∞ = 0.251 of exact exchange, by the film's calculated ε∞, and HISS is a double range-separated hybrid. An even number of electrons was relaxed without spin, and then tested for a lower magnetic state in r²SCAN, but in the hybrids only at saddles with a narrow gap. \"HSE06, relaxed\" is no single point, but has each structure converged again in HSE06. At each charge DFT relaxed starting structures about the site, and for a full shell that stayed there a learned potential proposed more. The lowest form at the site was taken, which needn't be the lowest in the cell. Where hops were searched, it then settled, step by step, into any lower minimum that it reaches with its electrons kept, either over less than 0.2 eV or, if that minimum is no hop away, by a way no higher than its lowest hop. Values are for the settled form unless they say otherwise. H was searched throughout one sphere, of radius 3.5 Å about an O, so its forms lie at different places. At +1 it's a hydroxyl. At −1 it was searched as H⁻ on metal, and separately as a hydroxyl beside two electrons that metals trap within 4.2 Å of the H, and a level takes the lower of those in each method unless it says otherwise. That second search mostly began by drawing two metals together as the O between them made way, or by making room for a lone pair on any Sn, Sb or Ge. It had no learned potential, hops or settling, so how fast its form arises is unknown, and charge 0 wasn't started from it. A formation energy has the Fermi level at the conduction edge, counts O from ½O₂ and H from ½H₂ at rest, and has Kumagai and Oba's correction for a charge's images. A level (q/q′) is the Fermi level at which those charges tie. Levels are counted from the same method's conduction edge in the perfect cell, with its atoms at rest, so a negative one is in the gap and a positive one in the band. That edge is at Γ, from a 2×2×2 mesh. Electrons that spread over more than a quarter of the atoms are the band's, and give no value. Atoms' shares and charges, lengths and harmonic wavenumbers are r²SCAN's. A free energy adds the ideal gas and three modes for each atom that comes or goes, and no other change in the film's vibrations or edges. To see whether the glass itself had relaxed, each full shell's form was undone, with any missing O put back in the best of up to 25 holes. A form one hop away wasn't, and may include such a gain. It's the end of one of the lowest few hops, and others may end lower. A metal counts as bonded to O and to H within 2.65 and 2.45 Å for In, 2.75 and 2.45 Å for Hf and 2.5 and 2.25 Å for Zn. A bond to O is broken or made if it passes that by 0.15 Å on both sides. Coordinates are in Å from the O, the vacant site, the H or the middle of two H.", "film's_making": "The film is modelled by 6 cubic and periodic cells of 145 atoms, with no surface and no hydrogen of their own. They're fully oxidised (In at +3, Hf at +4, Zn at +2), so no cation dopes them, and they have no carriers. A learned potential cooled each from a melt, at 30 K/ps from 1,900 to 700 K, at no pressure. Its cations began mixed at random, and cells so small can't show whether they would separate. 1 more of this film's cells was dropped for beginning to crystallise. r²SCAN relaxed the cells to zero pressure, though a cube keeps a shear stress, mostly of 1 to 2 GPa, and aged them: it put a vacancy (neutral, and +2) or a proton at each O, or a hydride beside each metal atom, relaxed, undid that and relaxed again, and kept forms that were over 0.04 eV lower with no O–O or metal–metal bond. A wider search can still find lower ones. A sputtered or ALD film isn't made so, and its structure may differ.", "known_errors": "A random sample of defects was repeated, across some tens of amorphous oxides of In or Sn with various other cations. At the same structures, 34 r²SCAN levels differed in VASP by 0.03 eV, and 70 formation energies by 0.05 (root mean squares; 2 and 4% of the gap). From each method's conduction edge, 136 levels lay on average 0.53 eV higher in r²SCAN than in the RPA with G₀W₀'s edge, and 0.38 higher in HSE06 (20 and 14% of G₀W₀'s gap). DD-PBE0's and HISS's differed from the RPA's by 2 and 4% of it (root mean squares), though their gaps are 19 and 23% wider. None of those was a one-electron level, or that of a hydroxyl's own search. At 16 sites in ten oxides with other cations than In, Ga and Zn, about 50% more starts were added to r²SCAN's search for a hydroxyl at −1. Fourteen kept their energy within 0.05 eV. One came out 0.09 eV higher, and one 0.74 lower, which lowers its level by about a third of r²SCAN's gap. The following tests are of the same methods in amorphous In–Ga–Zn oxides. At 34 sites r²SCAN's search was repeated with twice the effort and another seed. Of their 60 forms, 49 kept their energy within 0.05 eV. Seven came out lower, by up to 0.4 eV (about 30% of r²SCAN's gap), and four higher, by up to 0.75. Forms in five compositions were relaxed again in cells eight times as large, in r²SCAN at the lower cutoff and with no new search. Some bare vacancies then gave their electrons to the band, and fell by 0.4 to 1.5 eV (30% of r²SCAN's gap or more), so the small cell can hold forms that a film wouldn't. They were all three neutral ones whose filled level lay within 0.3 eV of the conduction edge, three of 13 from there to 0.7, and seven of nine at +1 within 0.6, but none of 13 deeper forms. With electrons kept at the defect, 39 levels moved by 0.05 eV (root mean square; 4% of that gap), and 81 formation energies by 0.06, but 20 others, in which more than five atoms move over 0.5 Å, by 0.18 (15%). Those tests were made before the hydroxyl was searched at −1. With about twice the starts its energy stayed within 0.05 eV at 17 of 24 sites, fell at six, by up to 0.3 eV (about 25% of r²SCAN's gap), and rose at one, by 0.4. A site then also starts from the whole cell's other minima, which lowered about one in eight, by a median of 0.3 eV and up to 1.2. Others may be missed by as much. In cells eight times as large, 20 forms with two electrons trapped beside one H were relaxed again too. Five of the nine whose filled level lay over r²SCAN's conduction edge or within 0.3 eV of it gave them to the band, but none of 11 deeper ones. With their electrons kept, their levels moved by 0.05 eV (root mean square; 3% of r²SCAN's gap). With the hydroxyl, 13 r²SCAN levels differed in VASP by 0.02 eV (2% of the gap), and 11 lay on average 0.57 eV over the RPA's, HSE06's 0.36 over, DD-PBE0's 0.04 under and HISS's 0.06 over (19, 12, 1 and 2% of G₀W₀'s gap). The correction for images puts its whole charge at the H, which by a model of two point charges lowers its level by about 0.02 eV.", "lab_check": "Nothing that this method gives for defects in this film has been checked against measurements. Against six measured amorphous oxides with Sn or Mg, HSE06's gaps were on average 31% too narrow, and HISS's and DD-PBE0's 12 and 15% off (root mean squares). What follows is of the same method in oxides of In, Ga and Zn alone. We found no measured thermodynamic level or formation energy of this defect in an amorphous film, so those and their trends with composition are unchecked. r²SCAN and HSE06 make H a shallow donor in crystalline ZnO, In₂O₃ and β-Ga₂O₃, as H or muonium is observed to be, while DD-PBE0 and HISS put its (+1/−1) level 0.3 eV under β-Ga₂O₃'s conduction edge. In dense amorphous InGaZnO₄ each method makes the lowest H⁺ stabler than the lowest H⁻ up to the conduction edge, in all eight cells, and in HSE06 no neutral atom was stable at any of 58 sites, as measured carriers and muons imply. A hydroxyl beside two trapped electrons, which was searched after that check, is stabler than the cell's lowest H⁺ at the edge in one of them in DD-PBE0 and HISS, and in none in r²SCAN or HSE06. With no bar set, H⁻'s filled level there (at the 50 or so sites where it stood out from the valence band) was on average 27% shallower in HSE06 than a measured state that grows with H but may be OH's, and 3 to 6% deeper in HISS and DD-PBE0. Five of hydrogen's harmonic wavenumbers in crystalline ZnO and In₂O₃ were 5.3% from measured ones in r²SCAN (root mean square, with the stretches' anharmonicity taken out), which just misses our bar of 5%. HSE06's gap of amorphous InGaZnO₄ is 21% under measured ones, and DD-PBE0's and HISS's are 8 to 9% over.", "cell": {"atoms": "In30 Hf10 Zn20 O85", "side_Å": 12.21, "film's_density_g/cm³": 7.16}, "site": "cell 2, site 129, an O that was chosen at random, apart from its cell's others", "cell's_gap_eV": {"r²SCAN": 1.65, "HSE06": 2.68, "DD-PBE0": 3.4, "HISS": 3.58, "HSE06, relaxed": 2.74}, "calculated_static_permittivity_in_the_correction": 17.2, "charges": [{"charge": "+1", "starting_structures": "56, of which 15 went to another place or bonding", "hydrogen_is": "a hydroxyl", "hydrogen": [{"nearest_O_Å": 1.009, "next_O_Å": 1.56, "between_those_O_Å": 2.55, "nearest_O's_metals": "In at 2.10 Å (6 O), Zn at 2.12 Å (4 O), Hf at 2.31 Å (7 O)", "Bader_charge_e": 0.62}], "from_the_chosen_site_Å": 3.2, "film's_change": {"furthest_move": "O by 1.26 Å", "move_over_0.5_Å": "7 O, 1 In and 2 Zn", "bonds_broken": "6 In–O, 1 Hf–O and 1 Zn–O", "bonds_made": "5 In–O and 2 Zn–O"}, "atoms_within_3.5_Å_xyz": "H 0.00 0.00 0.00; O 0.41 -0.05 0.92; O -0.68 -0.26 -1.38; In -0.02 -1.97 1.66; Zn -0.66 0.95 2.45; In 0.81 -1.65 -2.01; In 1.71 1.93 -1.02; O 1.41 2.29 1.04; In -2.27 -1.52 -1.00; In -1.99 2.11 -0.29; O -0.23 2.41 -1.63; O 1.42 0.38 -2.61; O -3.03 0.03 0.20; O 0.67 -3.02 -0.04; Hf 2.36 0.66 1.92; O 3.14 0.64 -0.05; O -1.51 -0.73 2.84; O -1.83 2.25 1.79; Hf -0.73 0.97 -3.20; O 2.15 -1.57 2.25", "H's_wavenumbers_cm⁻¹": [2784, 1159, 1044], "formation_energy_eV": {"r²SCAN": -0.59, "HSE06": -0.46, "DD-PBE0": -0.14, "HISS": -0.21, "HSE06, relaxed": -0.42}, "of_which_the_images'_correction_in_r²SCAN_eV": 0.07}, {"charge": "0", "searched_without": "any start from the hydroxyl beside trapped electrons, which with one electron may be a form too, and the lowest", "starting_structures": "2, of which 1 gave electrons to the conduction band", "hydrogen_is": "H on metal", "hydrogen": [{"nearest_O_Å": 2.038, "its_metals": "Zn at 1.76 Å (4 O), Hf at 2.34 Å (6 O), Hf at 2.37 Å (6 O)", "Bader_charge_e": -0.21}], "from_the_chosen_site_Å": 2.64, "film's_change": {"furthest_move": "O by 0.21 Å"}, "formation_energy_eV": {"r²SCAN": 2.24, "HSE06": 2.48, "DD-PBE0": 2.49, "HISS": 2.63}}, {"charge": "−1", "searched_as": "H⁻ on metal", "starting_structures": "45, of which 11 went to another place or bonding and 9 gave electrons to the conduction band", "hydrogen_is": "H on metal", "hydrogen": [{"nearest_O_Å": 2.288, "its_metals": "Zn at 1.96 Å (4 O), Hf at 2.05 Å (6 O), Hf at 2.15 Å (6 O), In at 2.37 Å (5 O)", "Bader_charge_e": -0.59}], "from_the_chosen_site_Å": 2.95, "film's_change": {"furthest_move": "O by 0.58 Å", "move_over_0.5_Å": "1 O", "bonds_made": "1 Zn–O"}, "atoms_within_3.5_Å_xyz": "H 0.00 0.00 0.00; Zn 0.04 0.40 -1.92; Hf 0.87 -1.86 0.11; Hf 1.34 1.53 0.68; O -0.75 2.08 0.57; O 2.20 -0.44 0.65; In -1.20 0.19 2.04; O -0.96 -1.80 1.30; O 0.61 -1.48 -1.91; O 1.69 1.38 -1.39; O 0.56 1.09 2.58; O -2.02 0.35 -2.07; In -2.77 1.54 -0.39; O -3.14 0.24 1.25", "H's_wavenumbers_cm⁻¹": [1345, 1060, 983], "highest_filled_Kohn–Sham_level_with_over_8%_on_H,_where_near_or_over_the_valence_edge_eV": {"r²SCAN": -1.33, "HSE06": -2.25, "DD-PBE0": -2.96, "HISS": -3.05, "HSE06, relaxed": -2.31}, "formation_energy_eV": {"r²SCAN": 1.12, "HSE06": 0.93, "DD-PBE0": 0.6, "HISS": 0.54, "HSE06, relaxed": 0.88}, "of_which_the_images'_correction_in_r²SCAN_eV": 0.09, "a_lower_form_one_hop_away": {"hop": "H moves among the metals", "barrier_in_r²SCAN_eV": 1.0, "formation_energy_eV": {"r²SCAN": 0.96, "HSE06": 0.86, "DD-PBE0": 0.53, "HISS": 0.47, "HSE06, relaxed": 0.81}}, "to_add_for_a_free_energy_eV": {"for its H, against 0.05 bar of H₂": {"100 °C": 0.33, "250 °C": 0.45}}}, {"charge": "−1", "searched_as": "a hydroxyl beside two trapped electrons", "starting_structures": "97, of which 12 went to another place or bonding, 36 gave electrons to the conduction band and 11 trapped their charge elsewhere in the film. The structure given was relaxed from a minimum of another search in this cell", "hydrogen_is": "a hydroxyl", "hydrogen": [{"nearest_O_Å": 1.019, "next_O_Å": 1.51, "between_those_O_Å": 2.51, "nearest_O's_metals": "In at 2.16 Å (6 O), In at 2.30 Å (6 O), Hf at 2.32 Å (7 O), Zn at 2.43 Å (4 O)", "Bader_charge_e": 0.62}], "trapped_electrons": {"of_the_highest_filled_level": "In with 4 O has 24% (and gains 0.78 e), Zn with 3 O has 17% (and gains 0.35 e)", "closest_of_those_metals": "In–Zn at 2.55 Å, against 3.09 in the perfect film"}, "from_the_chosen_site_Å": 3.48, "film's_change": {"furthest_move": "O by 2.10 Å", "move_over_0.5_Å": "5 O, 2 Zn and 1 In", "bonds_broken": "4 In–O and 4 Zn–O", "bonds_made": "6 In–O, 1 Hf–O and 4 Zn–O"}, "atoms_within_3.5_Å_xyz": "H 0.00 0.00 0.00; O -0.33 0.92 -0.27; O 0.82 -1.24 0.25; Zn -0.79 -2.21 -0.46; In 0.59 0.73 -2.22; O -1.24 -0.60 2.04; O 0.95 1.06 2.04; Hf -1.10 1.60 1.81; Zn 1.71 1.96 0.53; Hf 0.83 -0.92 2.37; O 2.44 0.96 -0.96; Hf 2.71 -1.30 -0.69; In -2.24 1.92 -1.09; O -2.95 0.94 0.69; O 1.66 -1.12 -2.61; In -2.09 -1.17 -2.39", "H's_wavenumbers_cm⁻¹": [2646, 1293, 994], "trapped_electrons'_Kohn–Sham_level_eV": {"r²SCAN": -0.42, "HSE06": -0.99, "DD-PBE0": -1.67, "HISS": -1.5, "HSE06, relaxed": -1.02}, "formation_energy_eV": {"r²SCAN": 0.9, "HSE06": 0.85, "DD-PBE0": 0.53, "HISS": 0.73, "HSE06, relaxed": 0.81}, "of_which_the_images'_correction_in_r²SCAN_eV": 0.03, "relaxed_at_+1,_in_r²SCAN_at_the_lower_cutoff": {"over_the_form_given_at_+1_eV": 0.77, "film's_furthest_atom_from_its_first_place_Å": 1.81}}], "level_(+1/−1)_from_the_conduction_edge_eV": {"r²SCAN": 0.75, "HSE06": 0.65, "DD-PBE0": 0.33, "HISS": 0.38, "HSE06, relaxed": 0.61}, "that_level_with_each_form_at_−1_eV": {"searched as H⁻ on metal": {"r²SCAN": 0.85, "HSE06": 0.69, "DD-PBE0": 0.37, "HISS": 0.38, "HSE06, relaxed": 0.65}, "searched as a hydroxyl beside two trapped electrons": {"r²SCAN": 0.75, "HSE06": 0.65, "DD-PBE0": 0.33, "HISS": 0.47, "HSE06, relaxed": 0.61}}, "that_level_with_the_lower_forms_one_hop_away_eV": {"r²SCAN": 0.75, "HSE06": 0.65, "DD-PBE0": 0.33, "HISS": 0.34, "HSE06, relaxed": 0.61}, "stable_charge_at_the_conduction_edge,_before_any_hop": {"r²SCAN": "+1", "HSE06": "+1", "DD-PBE0": "+1", "HISS": "+1", "HSE06, relaxed": "+1"}, "those_methods_agree_on_it": true, "notes": ["At charge +1, the film doesn't go back once the defect is undone, but in r²SCAN stays 0.18 eV over where it began.", "At charge 0, in relaxed HSE06, the electrons lie in the conduction band, so there is no value.", "At charge 0, the program warns of gap_may_close in relaxed HSE06.", "At charge 0, relaxing in HSE06 led to another structure, with a move of 2.0 Å, so that has no value.", "In the second form at −1, the film doesn't go back once the defect is undone, but in r²SCAN stays 0.40 eV over where it began."], "note_on_the_runs": "A run of rough relaxations has up to four, with the time of all and the steps of the longest.", "run_times": ["rough r²SCAN relaxations of a search, in our DFT code, 60 runs (145 to 146 atoms): 67 to 1,902 s each on 4 vCPUs (AMD EPYC, AMD EPYC 9755, Intel Xeon).", "relaxations with a learned potential, and not DFT, 2 runs (146 atoms): 7 s each on one shared H100.", "r²SCAN relaxation and single point, in our DFT code, 7 runs (145 to 146 atoms): 232 to 566 s each on 8 vCPUs (AMD EPYC, AMD EPYC 9755, Intel Xeon).", "single points in HSE06, DD-PBE0, HISS, with the search for lower states, in our DFT code, 5 runs (145 to 146 atoms): 42 to 81 s each on one H100.", "HSE06 relaxation and single point, in our DFT code, 5 runs (145 to 146 atoms): 23 to 67 s each on one H100.", "r²SCAN force constants by finite differences, in our DFT code, 3 runs (146 atoms): 291 to 642 s each on 8 vCPUs (AMD EPYC, AMD EPYC 9755, Intel Xeon).", "the molecule H₂ in each method, in our DFT code (2 atoms): 128 s on 8 vCPUs (AMD EPYC).", "single points in r²SCAN, HSE06, DD-PBE0, HISS, with the search for lower states, in our DFT code (145 atoms): 2,142 s on 32 vCPUs (AMD EPYC).", "single points in HSE06, with the search for lower states, in our DFT code (145 atoms): 621 s on 32 vCPUs (AMD EPYC)."]}